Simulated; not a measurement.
{"formula": "SmPd2Ge2", "space_group": "I4/mmm", "property": "surface energy and work function", "of": {"face": "(0 0 1)", "termination": "half a plane of Sm, with Ge at 1.23 Å beneath it as cut"}, "method": {"name": "r²SCAN on a slab", "program": "our DFT code", "known_error": "In our r²SCAN tests, work functions were 0.2 eV too low on average and up to 0.7 (37 faces of 16 crystals), and five elements' mean surface energies within 21% of measurement; compounds' are untested."}, "notes": ["The surface stress is rough: in our test on one face of a metal, it went from 0.8 to 1.9 N/m with the mesh and the thickness.", "The cut leaves half of one plane on each side, and a face that ends in a whole plane can have very different values.", "The cut breaks 21.9 Sm–Ge (3.26 Å), 21.9 Sm–Pd (3.32 Å) and 5.5 Ge–Ge (2.45 Å) bonds per nm², for the two new faces together.", "The slab is bare and stoichiometric. A learned potential (PET-OMat) chose its cut and starting positions, from which r²SCAN relaxed it. A reconstruction may have been missed, and no other thickness was tried.", "The remaining notes are on the crystal's structure and ground state.", "Sm is calculated as trivalent, with its 4f electrons held in the core, so their moment and levels are left out. Its PAW file is pslibrary's, regenerated with an added f projector that was set by agreement with VASP."], "caution": "The crystal's structure or ground state is in some doubt; see the notes after the results.", "values": {"surface_energy_J_per_m2": 1.42, "work_function_eV": 2.78, "tensile_surface_stress_averaged_over_directions_N_per_m": 0.9, "outer_atoms_move_out_from_slab_middle_A": {"Sm": -0.44}}, "structure": {"cell": {"a": 4.276, "c": 10.142}, "sites": [["Sm", "2a", 0, 0, 0], ["Pd", "4d", 0, 0.5, 0.25], ["Ge", "4e", 0, 0, 0.3792]], "relaxed_in": "r²SCAN", "starting_structure": "a calculated one from the Materials Project", "slab": {"atoms": 30, "thickness_A": 15.2, "surface_cell": {"a": 4.28, "b": 8.55, "gamma": 90.0}}}, "ground_state": {"method": "r²SCAN", "program": "our DFT code", "energy_above_hull_meV_per_atom": 0, "magnetic_order_without_4f_moments": "none"}, "notes_on_the_results": {"notes": ["Another cut of this face gives 1.37 J/m², as the mean of its two sides.", "The remaining notes are on the crystal's structure and ground state.", "Learned potentials relaxed some other structures of this formula and put them higher, and DFT didn't calculate them, so one may still be lower."]}, "run_times": {"this_property": ["The learned potential PET-OMat, first guess at the structure, which DFT may not use (5 atoms): 9 s on 4 vCPUs (AMD EPYC).", "The learned potential PET-OMat, screening and relaxations of candidate slabs, 3 runs (at most 112 atoms): from 21 s (1 face) to 2.6 min (13 faces) on 16 vCPUs (AMD EPYC), summing to 3.6 min.", "Our DFT code, r²SCAN relaxation in a fixed cell, 5 runs (cell with vacuum): from 19 s (15 atoms, 81 k-points, 4 steps) to 1.7 min (40 atoms, 36 k-points, 5 steps) on 16 vCPUs (Intel Xeon), summing to 5.7 min.", "Our DFT code, r²SCAN single point, 6 runs: from 33 s (10 atoms, 1,183 k-points) to 1.9 min (30 atoms, 91 k-points, cell with vacuum) on 16 vCPUs (Intel Xeon), summing to 7.0 min.", "Our DFT code, r²SCAN single point, 4 runs: from 26 s (5 atoms, 13×13×13 k-mesh) to 2.0 min (5 atoms, 2,275 k-points) on 4 vCPUs (Intel Xeon), summing to 5.6 min.", "Together these used 4.7 vCPU-hours.", "These runs were for 5 cuts of its faces together."]}}